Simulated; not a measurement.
{"formula": "Ti2Ta6V", "space_group": "C2/m", "property": "relaxed structure and formation energy", "method": {"name": "r²SCAN", "program": "dft", "known_error": "On magnetic metals in our tests, it missed measured formation enthalpies by 0.08 eV per atom and volumes by 2% on average. Its competing phases and elements may have used any of our builds. Put on one zero, their energies agreed within 0.13 meV per atom in nine of ten, but about one magnetic run in fifty ended in another state."}, "notes": ["A learned potential took the relaxation's first steps, and DFT finished it. No distortion of lower symmetry was looked for, except any that an order of spins or orbitals brings, so the crystal may be unstable against one.", "The values with spin–orbit coupling rest on a further run, with no atom moved and the spins started along c. All the others leave it out.", "The hull is built from a list of measured and predicted phases of these elements, in the same method. Most of those were relaxed by a learned potential and then loosely by DFT, which in a few left the potential's cell as it was.", "In our tests the cohesive energies of 22 transition metals missed by 0.4 eV per atom on average, and a compound carries its elements' errors in proportion.", "The states at the Fermi level are averaged over about 0.1 eV.", "A label such as Ta1 counts that element's sites, in the structure's order.", "The formation energy is relative to ω-Ti (lower in r²SCAN than its usual form), bcc Ta and bcc V.", "Our list of phases has no other structure of this formula, so none was compared.", "r²SCAN can give a metal moments that are too large, or that the real one lacks, and can choose the wrong order."], "structure": {"cell": {"a": 13.388, "b": 4.62, "c": 5.454, "beta": 111.14}, "sites": [["Ti", "4i", 0.2174, 0, 0.1046], ["Ta", "4i", 0.111, 0, 0.5475], ["Ta", "4i", 0.333, 0, 0.6705], ["Ta", "4i", 0.4445, 0, 0.2185], ["V", "2a", 0, 0, 0]], "relaxed_in": "r²SCAN", "before_relaxation": {"source": "a calculated one from the Alexandria database", "space_group": "C2/m", "cell": {"a": 13.53, "b": 4.61, "c": 5.431, "beta": 111.39}, "sites": [["Ti", "4i", 0.2143, 0, 0.097], ["Ta", "4i", 0.1091, 0, 0.5413], ["Ta", "4i", 0.3314, 0, 0.6678], ["Ta", "4i", 0.4434, 0, 0.215], ["V", "2a", 0, 0, 0]]}}, "values": {"formation_energy_eV_per_atom": 0.05, "energy_above_hull_meV_per_atom": 79, "cohesive_energy_eV_per_atom": 6.81, "band_gap_eV": 0.0, "states_at_fermi_level_per_eV_per_atom": 1.36, "unenhanced_sommerfeld_coefficient_mJ_per_K2_per_mol_of_atoms": 3.2, "density_g_per_cm3": 13.01, "volume_Å3_per_atom": 17.48, "magnetic_order": "antiferromagnetic", "kind_of_order_is_decided_in_this_method": true, "net_moment_μB_per_formula_unit": 0.0, "formation_energy_with_spin_orbit_eV_per_atom": 0.046, "band_gap_with_spin_orbit_eV": 0.0, "states_at_fermi_level_with_spin_orbit_per_eV_per_atom": 1.35, "dimensions_of_bonding": 3, "is_polar": false, "nearest_neighbours_Å": {"Ti–V": 2.76, "Ta–Ta": 2.8}, "neighbours": {"Ti": "1 V at 2.76 Å, 11 Ta at 2.81 to 3.33 Å and 2 Ti at 2.85 Å", "Ta1": "8 Ta (6 at 2.80 to 2.86 and 2 at 3.26 Å), 2 V at 2.81 and 3.31 Å and 4 Ti (1 at 2.85, 1 at 3.22 and 2 at 3.33 Å)", "Ta2": "8 Ta (5 at 2.80 to 2.82 and 3 at 3.28 to 3.31 Å), 4 Ti (2 at 2.81, 1 at 2.91 and 1 at 3.26 Å) and 2 V at 3.27 Å", "Ta3": "9 Ta at 2.82 to 3.31 Å, 2 V at 2.82 Å and 3 Ti (1 at 2.88 and 2 at 3.22 Å)", "V": "2 Ti at 2.76 Å and 12 Ta (6 at 2.81 to 2.82 and 6 at 3.27 to 3.31 Å)"}, "lowest_mixture_of_other_formulas": [{"formula": "Ta", "space_group": "P-42_1m", "share_of_atoms": 0.611, "formation_energy_eV_per_atom": -0.01, "lies_below_the_elements_reference": true, "structure_is_from": "the Materials Project"}, {"formula": "Ti", "share_of_atoms": 0.222}, {"formula": "TaV2", "space_group": "P6_3/mmc", "share_of_atoms": 0.167, "formation_energy_eV_per_atom": -0.136, "structure_is_by_analogy": true}], "energy_above_that_mixture_meV_per_atom": 79}, "notes_on_the_results": {"notes": ["The TaV₂ in the mixture lies 15 meV per atom below a measured form, which is in space group Fd-3m (COD 1527465)."]}, "run_times": {"relaxation_and_ground_state": ["The learned potential PET-OMat, first guess at the structure, which DFT may not use (9 atoms): 6 s on 4 vCPUs (AMD EPYC).", "r²SCAN single point, 3 runs (9 atoms): from 11 s (200 k-points, light settings) to 21 s (200 k-points, spin-polarised, light settings) on 4 vCPUs (AMD EPYC), summing to 49 s.", "r²SCAN single point, 12 runs (spin-polarised): from 9 s (9 atoms, 240 k-points, light settings) to 46 s (36 atoms, 60 k-points, light settings) on 16 vCPUs, summing to 4.7 min.", "r²SCAN relaxation, 3 runs (spin-polarised): from 26 s (9 atoms, 243 k-points, 6 steps) to 39 s (9 atoms, 576 k-points, 4 steps) on 16 vCPUs (AMD EPYC), summing to 95 s.", "r²SCAN single point with band energies (18 atoms, 288 k-points, bands at 232 k-points, spin-polarised): 1.7 min on 16 vCPUs (AMD EPYC).", "r²SCAN single point with density of states (18 atoms, 81 k-points, 648-point k-mesh for the density of states, spin-polarised): 46 s on 16 vCPUs (AMD EPYC).", "r²SCAN+SOC single point with density of states (18 atoms, 81 k-points, 648-point k-mesh for the density of states): 3.6 min on 16 vCPUs (AMD EPYC).", "Together these used 3.3 vCPU-hours."]}}